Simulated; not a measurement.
{"formula": "ScMg4Zn5", "space_group": "P4/mmm", "property": "optical response and colour of a metal", "method": {"name": "r²SCAN", "program": "dft", "known_error": "In our tests on 21 metals, its reflectance near 633 nm missed the measured one by 4 percentage points in the median, but by 19 to 28 in copper, TiN and AuAl₂, and in an earlier test by 38 in VN."}, "notes": ["The spectrum is that of independent particles, without local fields or spin–orbit coupling. The free electrons' damping isn't calculated, but taken as 0.1 eV. The transitions between bands are smeared by 0.1 eV, and their lifetimes, which would smooth peaks and dips, are left out.", "A reflectance is a flat surface's at normal incidence, and the colour is that of its mirror reflection in daylight. They and ε are means over polarisations. The film is free-standing and has that mean ε, and the sunlight is AM1.5G. The sphere is far smaller than the wavelength, and a value for a range is a mean over photon energy. The dip is the lowest clear local minimum from 390 to 750 nm, and its place is only rough.", "These are the figures of the magnetic order that is given, and can change much with that order. The plasma energy and colour can be far off if the moments are false.", "The lowest plasmon is taken as the first energy at which ε₁ rises through zero with an ε₂ under 2, or under 5 if that zero is sharp. The strongest peak of energy loss can lie far higher. Over 8 eV ε₁ often grazes zero, so the plasmon can be many eV wide, and another zero could have counted. Its energy hasn't been tested against measurement."], "caution": "The crystal's structure or ground state is in some doubt; see the notes after the results.", "values": {"unscreened_plasma_energy_of_free_electrons_eV": 6.05, "least_unscreened_plasma_energy_over_polarisations_eV": 5.52, "polarisation_of_plasmon_and_onset": "across c", "lowest_plasmon_eV": 12.47, "interband_onset_eV": null, "reflectance_percent": {"450 nm": 70, "550 nm": 72, "633 nm": 75, "650 nm": 76}, "permittivity_at_633_nm": {"ε1": -19, "ε2": 19}, "dip_in_reflectance": {"wavelength_nm": 420, "reflectance_percent": 69}, "interband_ε2": {"0.5 eV": 127, "0.75 eV": 97, "1 eV": 59, "1.25 eV": 46, "1.5 eV": 28, "2 eV": 18, "3 eV": 12, "5 eV": 2.5}, "plasmonic_quality_−ε1/ε2_at_633_nm": 1.0, "colour_CIELAB": {"L*": 88, "a*": 1, "b*": 3, "C*": 3}, "sunlight_absorbed_by_an_opaque_piece_percent": 22, "daylight_through_a_10_nm_film_percent": 21, "width_of_hyperbolic_range_eV": 0.0, "absorption_of_a_small_sphere_in_water_um2_per_um3": {"400 to 700 nm": 12, "700 to 1350 nm": 2.1}, "mean_interband_ε2_from_800_to_2500_nm": 68}, "structure": {"cell": {"a": 3.235, "c": 16.75}, "sites": [["Sc", "1a", 0, 0, 0], ["Mg", "2g", 0, 0, 0.2024], ["Mg", "2g", 0, 0, 0.4009], ["Zn", "1d", 0.5, 0.5, 0.5], ["Zn", "2h", 0.5, 0.5, 0.1044], ["Zn", "2h", 0.5, 0.5, 0.3016]], "relaxed_in": "r²SCAN", "starting_structure": "a calculated one from the Alexandria database"}, "ground_state": {"method": "r²SCAN", "program": "dft", "energy_above_hull_meV_per_atom": 61, "magnetic_order": "ferromagnetic", "kind_of_order_is_decided_in_this_method": false}, "notes_on_the_results": {"notes": ["The free electrons' plasma energy is 6.05 eV (6.3 across c and 5.5 along c). The plasmon is given for light polarised across c, where the crystal conducts best. With the transitions between bands, the lowest plasmon lies at 12.47 eV, where that polarisation's ε₁ rises through zero and ε₂, with the free electrons' part, is 0.36.", "For light polarised across c, the ε₂ of the transitions between bands is already over 1 at 0.3 eV, the lowest energy that is looked at, so no onset is given. A clear window, in which it stays under 1 just above the plasmon, is looked for only where the plasmon lies under 5 eV.", "At 633 nm, depending on the polarisation, it reflects 78% across c and 71% along c, a contrast of 7 points.", "The absorption of a small sphere of it in water has no strong, clear peak between 0.5 and 5 eV, but rises to 134 μm² per μm³ by 5 eV. The sphere's plasmon needs ε₁ near −3.5 and a small ε₂.", "The remaining notes are on the crystal's structure and ground state.", "The magnetic order is undecided, since the lowest states are too close to rank with confidence. DFT often gives a metal weak moments that the real one lacks, so this one's may not be real."]}, "run_times": {"this_property": ["r²SCAN single point with independent-particle optics (10 atoms, 484 k-points, 242-point k-mesh for the optics, 115 bands, k·p interpolation between the k-points, spin-polarised): 2.9 min on 4 vCPUs (AMD EPYC)."]}}